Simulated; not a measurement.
{"formula": "Y3PdSi2", "space_group": "Pnma", "property": "plasma frequency and Fermi velocity", "method": {"name": "r²SCAN", "program": "The DFT code and BoltzTraP2 26.3.1", "known_error": "In our tests on 28 metals, its plasma frequencies missed the measured ones by 13% in the median and were mostly too high, most of all in the magnets Fe and FeSn, at 1.7 and 2.6 times the measured."}, "notes": ["BoltzTraP2 interpolated the bands from 476 irreducible k-points. The sums over the Fermi surface are at 300 K, without spin–orbit coupling. The plasma frequency is Drude's, unscreened. All electrons are taken to have one mean free path λ, which isn't calculated. Correlations that make electrons heavier are left out.", "These are the figures of the magnetic order that is given, and can change much with that order."], "values": {"plasma_frequency_eV": 1.2, "rms_fermi_velocity_1e5_m_per_s": 1.71, "resistivity_times_mean_free_path_1e-16_ohm_m2": 64.5, "lowest_plasma_frequency_eV": 0.93, "highest_plasma_frequency_eV": 1.54, "resistivity_times_mean_free_path_along_best_axis_1e-16_ohm_m2": 45.1, "resistivity_times_mean_free_path_along_worst_axis_1e-16_ohm_m2": 96.0}, "structure": {"cell": {"a": 11.467, "b": 4.232, "c": 11.343}, "sites": [["Y", "4c", 0.0563, 0.25, 0.1248], ["Y", "4c", 0.2138, 0.25, 0.8053], ["Y", "4c", 0.378, 0.25, 0.0601], ["Pd", "4c", 0.1276, 0.25, 0.3696], ["Si", "4c", 0.3094, 0.25, 0.4989], ["Si", "4c", 0.4831, 0.25, 0.812]], "relaxed_in": "r²SCAN", "starting_structure": "a calculated one from the Alexandria database"}, "ground_state": {"method": "r²SCAN", "program": "dft", "energy_above_hull_meV_per_atom": 5, "magnetic_order": "antiferromagnetic"}, "notes_on_the_results": {"notes": ["The plasma frequency is 1.54 eV along b, 1.03 along a and 0.93 along c, with a root mean square of 1.20. On their own k-mesh, these sums have 0.43 states per eV and atom at the Fermi level.", "The resistivity times λ is 45.1 × 10⁻¹⁶ Ω m² along b, 71.9 along a and 96.0 along c, with a harmonic mean of 64.5.", "The remaining notes are on the crystal's structure and ground state.", "Each spin is spread over several atoms or lies between them. The spin density's absolute value adds up to 0.76 μB per formula unit, and the moments within atomic spheres, without their signs, to 0.21. The state that counts as parallel spins has a net moment of 0.81 μB per formula unit. DFT often gives a metal weak moments that the real one lacks, so this one's may not be real."]}, "run_times": {"this_property": ["r²SCAN single point with band energies, 8 runs (24 atoms, 144 k-points, spin-polarised): from 2.9 min (bands at 32 k-points) to 23 min (bands at 320 k-points) on 16 vCPUs (Intel Xeon), summing to 64 min.", "BoltzTraP2, band interpolation and Boltzmann transport, 4 runs (24 atoms): from 4 s (26 bands, 78 irreducible k-points) to 6 s (26 bands, 476 irreducible k-points) on 16 vCPUs (AMD EPYC), summing to 21 s.", "Together these used 17 vCPU-hours."]}}